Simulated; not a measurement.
{"formula": "Ba6Ge25", "space_group": "P4_132", "property": "a calculation that gave no result", "of": "relaxed structure and ground state", "method": {"name": "optB88-vdW", "program": "VASP 6.6.1", "in_general": "The crystal is relaxed with density functional theory in VASP, a plane-wave PAW code, using optB88-vdW, a nonlocal van der Waals functional, with spin. DFT starts from a learned potential's guess (PET-MAD or PET-OMat) where that lies near the starting structure, and from the starting structure too where the guess goes far. A few collinear magnetic orders are tried wherever a moment survives, and the relaxation keeps the starting symmetry unless such an order lowers it. All this is at 0 K, for perfectly ordered crystals, without zero-point energy, spin–orbit coupling or a Hubbard U. VASP gives the energies, forces and stresses, and our own optimiser moves the atoms and the cell, with the stress corrected for the finite cutoff."}, "notes": ["Its times may leave out other runs that it had begun."], "structure": {"relaxed_in": null, "starting_structure": "a measured one from the Crystallography Open Database", "before_relaxation": {"space_group": "P4_132", "cell": {"a": 14.556}, "sites": [["Ba", "4a", 0.375, 0.375, 0.375], ["Ba", "8c", 0.0607, 0.0607, 0.0607], ["Ba", "12d", 0.125, 0.1887, 0.4387], ["Ge", "8c", 0.2182, 0.2182, 0.2182], ["Ge", "8c", 0.8249, 0.8249, 0.8249], ["Ge", "12d", 0.125, 0.8309, 0.0809], ["Ge", "24e", 0.0001, 0.2962, 0.0429], ["Ge", "24e", 0.0101, 0.3767, 0.3147], ["Ge", "24e", 0.0834, 0.5847, 0.6468]]}}, "notes_on_the_results": {"notes": ["It was stopped before it finished."]}, "run_times": {"this_calculation": ["The learned potential PET-MAD, first guess at the structure, which DFT may not use (124 atoms): 21 s on 4 vCPUs (AMD EPYC).", "VASP, optB88-vdW single point (124 atoms, 4 k-points, spin-polarised, light settings): 80 min on 32 vCPUs (AMD EPYC).", "The learned potential PET-OMat, finite-difference Hessian to precondition DFT's relaxation (124 atoms): 19 s on 4 vCPUs (AMD EPYC).", "VASP, optB88-vdW relaxation, unfinished (124 atoms, 2×2×2 k-mesh): 10 h on 32 vCPUs (AMD EPYC).", "Together these used 363 vCPU-hours."]}}